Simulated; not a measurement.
{"formula": "Ba2BiSbO6", "space_group": "C2/m", "property": "lattice thermal conductivity", "of": {"temperature_K": 600}, "method": {"name": "the phonons' Boltzmann equation by relaxation times, with three-phonon and isotope scattering, and wave-like tunnelling between branches, on forces from r²SCAN", "program": "The DFT code and phono3py 4.13, with our own scripts for the force constants", "known_error": "In our tests near 300 K, some in PBEsol, crystals that were too anharmonic for this method or had imaginary modes came out at 0.3 to 4 times the measured value."}, "notes": ["An element's sites are numbered in the order in which the structure lists them.", "Wavevectors q are in the reciprocal axes of the conventional cell.", "The vibrations are calculated without spin–orbit coupling, which can shift them with such heavy atoms.", "The remaining notes are on the crystal's structure and ground state.", "With spin–orbit coupling a gap in r²SCAN is usually too narrow, so it needn't be nearer the real one than the gap without."], "caution": "Some of these results are doubtful; see the notes after them.", "values": {"conductivity_W_per_m_K": null}, "structure": {"cell": {"a": 10.465, "b": 6.041, "c": 6.094, "beta": 125.32}, "sites": [["Ba", "4i", 0.2489, 0, 0.7459], ["Bi", "2a", 0, 0, 0], ["Sb", "2d", 0, 0.5, 0.5], ["O", "4i", 0.2692, 0, 0.2141], ["O", "8j", 0.0294, 0.2666, 0.2999]], "relaxed_in": "r²SCAN", "starting_structure": "a measured one from the Crystallography Open Database"}, "ground_state": {"method": "r²SCAN", "program": "dft", "energy_above_hull_meV_per_atom": 0, "magnetic_order": "none"}, "notes_on_the_results": {"notes": ["The conductivity isn't settled, since the fitted force constants give imaginary phonons, among them one of 17i cm⁻¹ at q = (1/3, 0, 0) (in the Brillouin zone of C2/m), with 50% of its kinetic energy on O (49% on O2), 34% on Ba and 11% on Bi, so the crystal may be unstable at 0 K in this method, though the error from the fit or the k-points can be as large in a soft mode.", "With the imaginary modes simply left out, phono3py gives 1.2 W/(m K) at 600 K, as a mean over directions, with principal values from 1.1 to 1.2. That is by relaxation times and tunnelling, and without four-phonon scattering. It may be far off, and counts as no value. In our test in DFT, five real crystals with modes of up to 110i cm⁻¹ came out at 0.3 to 1.9 times their measured conductivities.", "A separate calculation of its harmonic spectrum, by frozen waves, found no imaginary mode at its own wavevectors.", "The remaining notes are on the crystal's structure and ground state.", "Without spin–orbit coupling, a wide gap in r²SCAN of an oxide of Bi is typically within about 10% of the measured edge of absorption."]}, "run_times": {"this_property": ["Drawing of randomly displaced supercells: 1 s on 4 vCPUs (AMD EPYC).", "r²SCAN single point, 132 runs: from 8 s (30 atoms, 4 k-points) to 28 s (40 atoms, 2×2×2 k-mesh) on 4 vCPUs (AMD EPYC), summing to 37 min.", "r²SCAN single point, 14 runs (50 atoms): from 8 s to 25 s (both of those: 2×2×2 k-mesh) on 16 vCPUs, summing to 2.7 min.", "r²SCAN DFPT permittivity and Born charges with their ground state (10 atoms, 4×4×4 k-mesh, further k-points of its own for the field's response): 17 s on 16 vCPUs (AMD EPYC).", "phono3py, harmonic phonons, after a fit of force constants to given forces (10 atoms, 810 q-points): 60 s on 16 vCPUs (AMD EPYC).", "phono3py, phonon Boltzmann transport by relaxation times with three-phonon scattering, after a fit of force constants to given forces (10 atoms, 810 q-points): 2.2 min on 16 vCPUs (Intel Xeon).", "Together these used 4.1 vCPU-hours."]}}